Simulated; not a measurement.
{"material": "amorphous SiO₂/largely crystalline HfO₂ with an oxide layer of 75% Mg and 25% Pr", "family": "dipole layers between amorphous silica and largely crystalline hafnia", "design": {"dopant": "Mg", "codopant": "Pr", "share": 25}, "added_cations_1e14_per_cm2": {"Mg": 5.44, "Pr": 1.81}, "method": "Learned potentials made this structure. NEP89 quenched the two films, and PET-MAD relaxed them, and then, with every mass set to 25 u, melted the middle of the stack at 5000 K, held it at 3200 K for 4.5 ps, cooled it to 1400 K in 9 ps and then to 100 K, and relaxed it. r²SCAN in our DFT code at 500 eV (PAW, Γ point, dipole correction) then relaxed it for up to 12 steps, towards 0.12 eV/Å. Atoms tagged 0 stayed where the potentials put them, and those tagged 2 moved as one body. The undoped stacks' and crystalline oxides' values were calculated beforehand in our DFT code, with the same PAW files. A threshold shift is the vacuum step of a blank, which is the same stack with a layer of HfO₂, less this stack's. The learned potential is poor for open 4f shells, so it melted La in place of Pr, and only the DFT relaxation tells the two apart. There Pr is trivalent, with its 4f electrons held in the core, so their levels are left out of the gap.", "check_against_measurements": "This method missed its check: for six elements, differences between mean shifts were 0.32 V off, where 0.25 was allowed and predicting no change gives 0.44. That supports a large change's direction, and not its size. The other quantities are unchecked. No measured shift was compared for Pr.", "limits": "There is no silicon channel, gate metal or fixed charge, and the layer was put at the interface by hand. The potentials have no explicit long-range electrostatics. PET-MAD's energies favour large dipoles more than r²SCAN's do, so it probably exaggerates differences between layers. The slab's free faces can set its gap. The melt's height is fixed by an assumed volume for each oxide, which the added thickness mostly repeats.", "note": "This is one small glass. Its step scatters from glass to glass by 0.6 to 1.2 V, depending on the layer, so only the mean of many is a prediction. A state's shares are as our DFT code divides it among the atoms, and another division would give other shares.", "caution": "Some of these results are doubtful; see the notes after them.", "zero_of_the_shifts": "The blank only adds HfO₂ to HfO₂, which should shift nothing, yet its vacuum step lies 0.26 ± 0.05 V from that of the stack with no layer, for an unknown cause. So the zero of these shifts is unsure by about that much, and those from the blank were mostly more negative than the measured ones.", "threshold_shift_of_all_cells_V": {"mean": -0.412, "standard_error": 0.072, "cells": 128, "mean_from_the_stack_with_no_layer": -0.147}, "r2SCAN": {"vacuum_step_hafnia_less_silica_eV": -0.396, "slab_gap_eV": 4.1, "highest_filled_state_shares": {"Si": 0.0, "O": 0.95, "Hf": 0.04, "Mg": 0.0, "Pr": 0.0}, "lowest_empty_state_shares": {"Si": 0.14, "O": 0.64, "Hf": 0.06, "Mg": 0.12, "Pr": 0.05}, "threshold_shift_V": -1.0, "largest_force_left_eV_per_angstrom": 0.073, "dopants": {"Mg": {"effective_coordination_number": 4.02, "oxygen_bond_angstrom": 1.999, "share_of_its_oxygens_on_Si": 0.53, "share_of_its_oxygens_on_Hf": 0.59}, "Pr": {"effective_coordination_number": 4.56, "oxygen_bond_angstrom": 2.363, "share_of_its_oxygens_on_Si": 0.73, "share_of_its_oxygens_on_Hf": 0.27}}, "Si_O_Si_bridges": 43, "oxygens_on_one_Si": 10, "O_O_bonds": 0}, "structure_from_the_learned_potentials": {"cell_angstrom": [10.5, 10.5, 28.0], "elements": "Si O O Si O O O O O O O O O O Si O O O O Si O Si O Si O O O Si O O Si O Si Si O O O O O Si O O Si Si Si Si Si O O O O O O Si Si O O O Si Si Si Si O O O O O O Si Si O O O O Hf O O Hf Hf O O Hf O O O O O Hf Hf O O Hf Hf O O Hf O O O O O Hf O O O Hf Hf Hf O O Hf O O O Hf O O O O O O O O Hf O Hf Hf Hf Hf O O O O O O O O Hf Hf Hf Hf O O O O O Mg O Mg O O O Mg Pr Mg O Mg Mg O Pr O", "tags": "10011111001101001000000010101101100110010001010000011001001111001111100122122122222111111222112121112121222112121222112211221121211122121222111111111111111111111", "positions_angstrom": [[5.403, 5.185, 9.847], [6.033, 1.217, 6.17], [3.886, 8.082, 8.486], [3.15, 3.316, 10.851], [2.472, 9.13, 14.734], [0.949, 6.352, 11.688], [9.646, 8.165, 11.008], [6.85, 4.523, 10.33], [4.447, 2.524, 7.896], [1.002, 2.716, 5.133], [4.067, 4.255, 9.94], [8.017, 2.445, 11.529], [8.086, 0.843, 7.856], [1.514, 7.965, 9.673], [3.244, 1.565, 8.426], [6.092, 9.52, 7.702], [1.621, 3.867, 11.172], [9.304, 9.105, 7.905], [6.905, 5.936, 5.898], [1.547, 9.244, 5.737], [5.449, 5.414, 8.149], [9.769, 4.477, 8.366], [0.288, 3.91, 7.265], [2.596, 6.413, 5.86], [7.769, 1.579, 14.076], [10.462, 9.365, 5.458], [10.227, 0.475, 9.66], [6.982, 0.121, 6.872], [3.748, 5.828, 13.683], [2.821, 1.954, 9.946], [2.14, 1.703, 5.748], [9.478, 4.533, 11.547], [4.775, 6.696, 12.731], [4.805, 9.402, 8.673], [7.857, 9.764, 5.804], [8.943, 3.405, 9.246], [4.03, 8.147, 12.583], [8.753, 5.523, 7.675], [1.642, 5.239, 5.262], [3.555, 9.384, 13.528], [5.622, 3.816, 5.997], [9.032, 7.354, 5.841], [8.516, 5.862, 6.111], [7.844, 1.207, 12.531], [4.952, 2.414, 6.346], [8.84, 8.813, 12.256], [9.152, 8.893, 6.269], [4.192, 6.049, 5.84], [2.104, 0.169, 5.196], [2.278, 7.878, 5.155], [9.487, 4.816, 5.25], [1.221, 8.97, 12.211], [9.185, 8.233, 13.699], [5.515, 5.344, 6.513], [2.284, 7.912, 8.237], [5.232, 9.475, 10.237], [2.138, 6.531, 7.415], [2.01, 1.713, 7.384], [8.975, 10.401, 8.879], [0.775, 7.886, 11.123], [0.459, 5.006, 10.961], [8.258, 3.773, 10.669], [3.814, 0.082, 8.264], [1.738, 9.137, 7.34], [0.224, 5.29, 9.402], [7.776, 10.053, 9.968], [5.095, 6.224, 11.12], [3.293, 0.233, 12.696], [6.599, 9.772, 10.997], [0.465, 4.179, 5.675], [3.65, 2.209, 5.398], [7.21, 8.645, 12.011], [7.307, 10.019, 22.801], [2.06, 3.008, 22.818], [6.918, 8.319, 18.532], [2.06, 10.013, 22.806], [4.503, 6.505, 22.867], [2.206, 7.988, 18.728], [5.932, 3.008, 21.326], [9.747, 3.012, 22.864], [7.307, 3.015, 22.794], [0.687, 10.013, 21.334], [9.749, 6.515, 22.858], [3.262, 9.709, 18.422], [0.511, 6.706, 15.53], [9.024, 1.735, 18.131], [3.661, 1.012, 16.813], [4.735, 2.808, 16.785], [7.125, 4.747, 18.555], [2.059, 6.515, 22.816], [4.503, 3.003, 22.862], [0.689, 3.014, 21.343], [2.528, 4.643, 18.732], [9.913, 10.071, 15.65], [10.072, 4.763, 21.049], [3.91, 9.451, 16.434], [2.096, 8.261, 20.854], [0.902, 10.207, 19.249], [5.996, 10.037, 19.24], [0.455, 8.406, 17.525], [7.344, 8.262, 20.849], [10.136, 6.542, 17.396], [10.07, 8.264, 21.043], [0.685, 6.51, 19.18], [2.099, 4.765, 20.861], [8.602, 8.263, 22.431], [3.351, 1.256, 22.439], [7.173, 1.105, 18.687], [3.32, 6.398, 19.073], [7.345, 4.771, 20.845], [2.43, 1.128, 18.623], [4.502, 10.005, 22.865], [6.476, 4.146, 16.774], [9.748, 10.013, 22.857], [8.598, 1.263, 22.428], [7.342, 1.264, 20.843], [8.334, 9.8, 18.358], [6.282, 6.475, 19.141], [10.071, 1.266, 21.044], [4.816, 1.256, 21.043], [0.24, 1.919, 13.252], [3.601, 4.637, 16.752], [4.821, 4.759, 21.052], [3.351, 8.255, 22.44], [6.357, 2.992, 19.202], [2.399, 5.833, 15.618], [8.599, 4.763, 22.431], [10.135, 10.283, 17.637], [5.933, 10.009, 21.332], [1.013, 3.094, 19.203], [0.973, 1.394, 17.212], [1.1, 4.877, 17.181], [2.095, 1.268, 20.855], [4.819, 8.257, 21.049], [9.513, 3.026, 15.606], [7.309, 6.514, 22.81], [6.421, 1.53, 16.898], [0.69, 6.514, 21.34], [5.938, 6.509, 21.337], [3.354, 4.756, 22.445], [10.321, 3.137, 17.536], [5.747, 8.655, 16.904], [2.995, 7.63, 16.759], [3.578, 2.872, 18.641], [6.375, 0.568, 12.044], [6.122, 6.774, 13.625], [7.446, 2.756, 15.675], [1.852, 4.297, 14.504], [9.693, 1.178, 14.678], [4.898, 9.728, 14.517], [4.829, 2.693, 14.782], [9.068, 4.741, 18.071], [4.763, 1.36, 13.296], [1.065, 0.748, 11.573], [0.177, 3.618, 14.102], [8.981, 0.005, 12.365], [0.46, 8.581, 14.751], [3.621, 3.895, 13.829], [8.223, 7.286, 17.205], [7.051, 8.209, 14.945], [3.861, 2.888, 12.202]]}, "structure_after_r2SCAN": {"cell_angstrom": [10.5, 10.5, 28.0], "elements": "Si O O Si O O O O O O O O O O Si O O O O Si O Si O Si O O O Si O O Si O Si Si O O O O O Si O O Si Si Si Si Si O O O O O O Si Si O O O Si Si Si Si O O O O O O Si Si O O O O Hf O O Hf Hf O O Hf O O O O O Hf Hf O O Hf Hf O O Hf O O O O O Hf O O O Hf Hf Hf O O Hf O O O Hf O O O O O O O O Hf O Hf Hf Hf Hf O O O O O O O O Hf Hf Hf Hf O O O O O Mg O Mg O O O Mg Pr Mg O Mg Mg O Pr O", "tags": "10011111001101001000000010101101100110010001010000011001001111001111100122122122222111111222112121112121222112121222112211221121211122121222111111111111111111111", "positions_angstrom": [[5.42, 5.102, 9.809], [6.033, 1.217, 6.17], [3.886, 8.082, 8.486], [3.158, 3.258, 10.831], [2.51, 9.068, 14.528], [0.96, 6.279, 11.678], [9.635, 8.005, 10.824], [6.862, 4.424, 10.304], [4.447, 2.524, 7.896], [1.002, 2.716, 5.133], [4.084, 4.173, 9.906], [8.05, 2.325, 11.439], [8.086, 0.843, 7.856], [1.548, 7.946, 9.678], [3.244, 1.565, 8.426], [6.092, 9.52, 7.702], [1.635, 3.82, 11.107], [9.304, 9.105, 7.905], [6.905, 5.936, 5.898], [1.547, 9.244, 5.737], [5.449, 5.414, 8.149], [9.769, 4.477, 8.366], [0.288, 3.91, 7.265], [2.596, 6.413, 5.86], [7.848, 1.34, 13.947], [10.462, 9.365, 5.458], [10.236, 0.48, 9.605], [6.982, 0.121, 6.872], [3.752, 5.678, 13.526], [2.788, 1.904, 9.933], [2.14, 1.703, 5.748], [9.507, 4.427, 11.546], [4.78, 6.578, 12.618], [4.805, 9.402, 8.673], [7.857, 9.764, 5.804], [8.974, 3.37, 9.215], [3.989, 7.996, 12.428], [8.753, 5.523, 7.675], [1.642, 5.239, 5.262], [3.589, 9.283, 13.322], [5.622, 3.816, 5.997], [9.032, 7.354, 5.841], [8.516, 5.862, 6.111], [7.935, 1.049, 12.401], [4.952, 2.414, 6.346], [8.836, 8.642, 12.084], [9.152, 8.893, 6.269], [4.192, 6.049, 5.84], [2.104, 0.169, 5.196], [2.278, 7.878, 5.155], [9.487, 4.816, 5.25], [1.097, 8.858, 12.212], [9.171, 7.987, 13.486], [5.515, 5.344, 6.513], [2.284, 7.912, 8.237], [5.219, 9.428, 10.222], [2.138, 6.531, 7.415], [2.01, 1.713, 7.384], [8.98, 10.396, 8.859], [0.747, 7.784, 11.076], [0.473, 4.943, 10.94], [8.276, 3.685, 10.642], [3.814, 0.082, 8.264], [1.738, 9.137, 7.34], [0.202, 5.299, 9.403], [7.779, 9.97, 9.893], [5.113, 6.165, 11.016], [3.324, 0.099, 12.441], [6.615, 9.682, 10.924], [0.465, 4.179, 5.675], [3.65, 2.209, 5.398], [7.202, 8.502, 11.874], [7.305, 9.782, 22.442], [2.057, 2.771, 22.459], [6.926, 8.097, 18.215], [2.057, 9.776, 22.447], [4.5, 6.268, 22.508], [2.201, 7.765, 18.38], [5.929, 2.771, 20.968], [9.744, 2.775, 22.505], [7.304, 2.778, 22.435], [0.684, 9.776, 20.975], [9.746, 6.278, 22.499], [3.237, 9.509, 18.113], [0.511, 6.531, 15.182], [9.048, 1.51, 17.788], [3.686, 0.846, 16.552], [4.794, 2.622, 16.633], [7.151, 4.538, 18.261], [2.057, 6.278, 22.458], [4.5, 2.766, 22.503], [0.686, 2.777, 20.984], [2.497, 4.453, 18.398], [9.92, 9.867, 15.323], [10.07, 4.526, 20.69], [3.931, 9.282, 16.184], [2.093, 8.024, 20.495], [0.892, 10.02, 18.893], [6.004, 9.81, 18.891], [0.429, 8.182, 17.227], [7.341, 8.025, 20.49], [10.127, 6.34, 17.029], [10.068, 8.027, 20.684], [0.715, 6.252, 18.821], [2.096, 4.528, 20.502], [8.599, 8.026, 22.072], [3.349, 1.018, 22.08], [7.21, 0.87, 18.35], [3.336, 6.179, 18.717], [7.343, 4.534, 20.486], [2.392, 0.958, 18.279], [4.5, 9.768, 22.506], [6.48, 3.988, 16.499], [9.746, 9.776, 22.498], [8.596, 1.026, 22.069], [7.34, 1.027, 20.484], [8.337, 9.571, 18.003], [6.295, 6.253, 18.801], [10.068, 1.029, 20.685], [4.813, 1.019, 20.684], [0.171, 1.816, 13.024], [3.587, 4.38, 16.399], [4.818, 4.522, 20.693], [3.349, 8.018, 22.081], [6.312, 2.76, 18.825], [2.383, 5.654, 15.307], [8.596, 4.526, 22.072], [10.136, 10.074, 17.3], [5.931, 9.772, 20.973], [1.012, 2.847, 18.85], [0.959, 1.205, 16.812], [1.085, 4.677, 16.832], [2.093, 1.031, 20.496], [4.817, 8.02, 20.69], [9.474, 2.966, 15.316], [7.306, 6.277, 22.452], [6.456, 1.308, 16.592], [0.687, 6.277, 20.981], [5.935, 6.272, 20.978], [3.352, 4.519, 22.086], [10.305, 2.955, 17.2], [5.736, 8.446, 16.616], [2.984, 7.436, 16.434], [3.564, 2.688, 18.384], [6.43, 0.468, 11.948], [6.123, 6.63, 13.489], [7.345, 2.628, 15.331], [1.844, 4.115, 14.191], [9.774, 1.09, 14.547], [4.946, 9.656, 14.254], [5.02, 2.527, 14.6], [9.078, 4.551, 17.782], [4.818, 1.188, 13.159], [1.112, 0.621, 11.469], [0.115, 3.557, 13.794], [9.017, -0.185, 12.189], [0.496, 8.429, 14.38], [3.72, 3.725, 13.796], [8.217, 7.096, 16.826], [7.113, 8.129, 14.736], [3.889, 2.771, 12.139]]}, "notes_on_the_results": {"known_limit": "Where our DFT code holds a lanthanide's 4f shell in the core, it uses pslibrary's PAW files with an added f projector. That projector was set by agreement with VASP, so a repeat in VASP isn't wholly independent. "}, "run_times": ["melt and quench of 2 cells with the learned potential PET-MAD, 64 runs (161 atoms): 2,188 to 4,863 s each on 4 vCPUs (AMD EPYC, Intel Xeon).", "r²SCAN relaxation in our DFT code, 128 runs (161 atoms): 121 to 919 s each on 16 vCPUs (AMD EPYC, Intel Xeon).", "HSE06 single point in our DFT code, 4 runs (161 atoms): 596 to 662 s each on 16 vCPUs (AMD EPYC)."]}